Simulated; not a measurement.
{"formula": "Cs3Y2(NH2)9", "space_group": "R-3c", "property": "band gap under pressure", "method": {"name": "r²SCAN, from cells of slightly less and more volume with the shape and atoms relaxed, at 0 K", "program": "dft", "known_error": "In our tests of r²SCAN on nine mostly stiff crystals without moments, the gap's dE/d ln V was on average 1.0 eV from the measured one and its dE/dP 7 meV per GPa, though a soft crystal's error per GPa can be many times that."}, "notes": ["The remaining notes are on the crystal's structure and ground state.", "The gap in r²SCAN is typically 20 to 30% too narrow, by our tests."], "caution": "Some of these results are doubtful; see the notes after them.", "values": {"gap_slope_with_pressure_meV_per_GPa": 255, "gap_slope_with_log_volume_eV": -4.53, "least_direct_gap_slope_with_log_volume_eV": -4.53, "hydrostatic_bulk_modulus_GPa": 17.7}, "structure": {"cell": {"a": 12.232, "c": 18.064}, "sites": [["Cs", "18e", 0.3586, 0, 0.25], ["Y", "12c", 0, 0, 0.1537], ["N", "18e", 0.8564, 0, 0.25], ["N", "36f", 0.0068, 0.163, 0.4152], ["H", "36f", -0.0051, 0.2388, 0.4088], ["H", "36f", 0.0495, 0.1748, 0.4653], ["H", "36f", 0.0732, 0.2319, 0.7604]], "relaxed_in": "r²SCAN", "starting_structure": "a calculated one from the Materials Project"}, "ground_state": {"method": "r²SCAN", "program": "dft", "energy_above_hull_meV_per_atom": 0, "band_gap_eV": 3.35, "magnetic_order": "none"}, "notes_on_the_results": {"notes": ["With 2% less and more volume (steps of 0.02 in ln V), and the shape and atoms relaxed, the pressure changes by +0.38 and −0.33 GPa, which is a bulk modulus of 17.7 GPa. Each 1% of volume changes a by 0.30% and c by 0.39%.", "The r²SCAN gap changes by +91 meV when squeezed and by −90 meV when stretched, so dE/d ln V is −4.53 eV and dE/dP is 255.3 meV per GPa.", "The gap stays direct, so the least direct gap has nearly the same slope.", "Its elastic constants didn't settle whether the structure is mechanically stable, and these results are for it with its symmetry kept."]}, "run_times": {"this_property": ["r²SCAN relaxation in a fixed cell, 7 runs (64 atoms, 50 k-points): from 17 s (2 steps) to 35 s (7 steps) on 16 vCPUs (AMD EPYC), summing to 2.8 min.", "r²SCAN single point with band energies, 3 runs (64 atoms, 3×3×3 k-mesh): from 9 s (bands at 8 k-points) to 19 s (bands at 22 k-points) on 16 vCPUs, summing to 37 s.", "Together these used 55 vCPU-minutes."]}}